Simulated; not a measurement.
{"formula": "PtSi3As2", "space_group": "P1", "property": "point defect", "of": {"defect": "N on As's site", "site": ["As", "1a", 0.9402, 0.5613, 0.5942]}, "method": {"name": "r²SCAN supercell at one k-point, searched from several starting structures in PBEsol, corrected for its size, and set against HSE06's band edges", "program": "VASP 6.6.1, with our DFT code for the band edges and the permittivity, and pydefect 0.10.1 for the correction"}, "notes": ["N₂ is taken as no richer than at 1000 K and 1 bar, and all else is at 0 K.", "An electron that might trap itself beside it wasn't sought. Only the nearest neighbours are listed, so longer bonds may be left out."], "caution": "Some of these results are doubtful; see the notes after them.", "values": {"host_band_gap_eV": 0.76, "stable_charges": [0], "transition_levels": [], "formation_energy_with_fermi_level_at_valence_band_top_eV": {"0": 1.8}, "formation_energy_with_fermi_level_in_mid_gap_eV": 1.8, "growth_for_these_energies": {"favours_the_defect": "most", "chemical_potentials_from_elements_at_0_K_eV": {"N": -2.25, "As": -0.3}, "in_equilibrium_with": ["elemental Si", "solid Si₃N₄ from the Materials Project", "solid PtSi from the Materials Project"]}}, "structure": {"cell": {"a": 4.981, "b": 5.672, "c": 8.334, "alpha": 91.86, "beta": 93.25, "gamma": 108.06}, "sites": [["Pt", "1a", 0, 0, 0], ["Pt", "1a", 0.1417, 0.277, 0.428], ["Si", "1a", 0.1945, 0.7468, 0.8361], ["Si", "1a", 0.3239, 0.0518, 0.2341], ["Si", "1a", 0.4845, 0.312, 0.6563], ["Si", "1a", 0.7251, 0.6182, 0.102], ["Si", "1a", 0.8125, 0.2491, 0.1872], ["Si", "1a", 0.8188, 0.9044, 0.5021], ["As", "1a", 0.3373, 0.4081, 0.9124], ["As", "1a", 0.4394, 0.6853, 0.3144], ["As", "1a", 0.6402, 0.9866, 0.7515], ["As", "1a", 0.9402, 0.5613, 0.5942]], "relaxed_in": "r²SCAN", "starting_structure": "a calculated one from the Alexandria database"}, "ground_state": {"method": "r²SCAN", "program": "our DFT code", "energy_above_hull_meV_per_atom": 0, "magnetic_order": "none"}, "notes_on_the_results": {"notes": ["Charges from +2 to −2 were calculated, in a supercell of 48 atoms whose images lie 10.0 Å apart. There, at one mean-value k-point, away from Γ, VASP relaxed 19 defect structures with PBEsol, and then, with r²SCAN, the best at each charge that the defect held. A relaxation stops, often at its first step in the second functional, once it is predicted to gain under 4 meV more in the first or 8 meV in the second, and that gain is counted. One that runs out of steps may have up to 50 meV left. The size correction (after Kumagai and Oba) uses a static permittivity of 19 to 22 by axis. Of three sites it is on the one that is lowest at a charge of 0, by 0.29 and 0.94 eV in PBEsol. Its other charges were started only there, and on another site its levels may differ. Of the four sites that As has, only three were calculated.", "Aligned by the mean electrostatic potential, HSE06's valence-band top lies 0.18 eV below r²SCAN's, and its conduction-band bottom 0.07 eV above r²SCAN's, whose gap is 0.51 eV with the supercell's settings. These values leave out spin–orbit coupling, which hardly changes the ground state's gap. Unless it is said below, a deep level stays put while those edges move, so its depth changes by that edge's shift.", "The defect is neutral at every Fermi level, with no level in the gap.", "At a charge of 0, it has 3 Si at 1.82 Å, where As had 3 Si at 2.36 Å and 1 Pt at 2.56 Å (of which 1 Pt is now 3.24 Å away), and lies 0.6 Å off the site.", "With the Fermi level at the valence-band top, the formation energy is 4.17 eV at a charge of +2 and 4.38 eV at +1. By these runs those charges are never stable, and in a larger cell the defect may not keep them.", "The remaining notes are on the crystal's structure and ground state.", "At its size, the gap in r²SCAN is typically 20 to 40% too narrow, by our tests, and can be under half the real one."], "on_the_method": {"known_error": "This sort of defect wasn't checked systematically, but donors' levels deeper than 0.1 eV were 0.4 eV from measured ones on average, and anion vacancies' 0.6 eV; formation energies were 0.5 eV off for Schottky and Frenkel pairs, nearly all in halides, and a like calculation of neutral oxygen vacancies was 0.8 eV off."}}, "run_times": {"this_property": ["Our DFT code, r²SCAN single point (12 atoms, 48 k-points): 9 s on 4 vCPUs (AMD EPYC).", "Our DFT code, HSE06 single point with band energies (12 atoms, 80 k-points, bands at 9 k-points): 7.0 min on 16 vCPUs (Intel Xeon).", "Our DFT code, r²SCAN single point with band energies (12 atoms, 90 k-points, bands at 4 k-points): 41 s on 4 vCPUs (Intel Xeon).", "Our DFT code, r²SCAN DFPT Γ-point phonons, permittivity and Born charges with their ground state (12 atoms, 120 k-points, further k-points of its own for the field's response): 4.0 min on 16 vCPUs (AMD EPYC).", "pydefect, finite-size charge corrections, 15 runs: 2 to 3 s each on 4 vCPUs (AMD EPYC), summing to 33 s.", "Its runs, timed or not, include those on the perfect crystal, and any on an element, but not those behind its hull of competing phases."]}}